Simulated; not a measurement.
{"formula": "RbNaCN2", "space_group": "P2/c", "property": "electric field gradients and quadrupole couplings", "method": {"name": "r²SCAN", "program": "dft", "known_error": "In our tests on 74 crystals, 83 quadrupole couplings of various elements lay typically 10% from the measured ones, and within 25% four times in five, though small ones can be far off."}, "notes": ["The gradients are for atoms at rest. Vzz is the tensor's principal value of largest size. A coupling is the size of eQVzz/h, for the isotope's tabulated quadrupole moment Q (Stone, IAEA, INDC(NDS)-0833, 2021).", "The remaining notes are on the crystal's structure and ground state.", "The gap in r²SCAN is typically 20 to 30% too narrow, by our tests."], "caution": "Some of these results are doubtful; see the notes after them.", "values": {"sites": {"Rb": {"Vzz_1e21_V_per_m2": -2.55, "asymmetry": 0.05, "isotope": "87Rb", "quadrupole_coupling_size_MHz": 8.24, "highest_NQR_line_MHz": 4.12}, "Na": {"Vzz_1e21_V_per_m2": 1.53, "asymmetry": 0.9, "Vzz_axis": "at 66° to its shortest bond (to N)", "isotope": "23Na", "quadrupole_coupling_size_MHz": 3.84, "highest_NQR_line_MHz": 2.16}, "C": {"Vzz_1e21_V_per_m2": -3.82, "asymmetry": 0.04}, "N": {"Vzz_1e21_V_per_m2": 1.4, "asymmetry": 0.4, "isotope": "14N", "quadrupole_coupling_size_MHz": 0.693, "highest_NQR_line_MHz": 0.588}}}, "structure": {"cell": {"a": 6.137, "b": 4.114, "c": 7.037, "beta": 103.52}, "sites": [["Rb", "2e", 0, 0.2252, 0.25], ["Na", "2f", 0.5, 0.9558, 0.25], ["C", "2b", 0.5, 0.5, 0], ["N", "4g", 0.3307, 0.331, 0.9896]], "relaxed_in": "r²SCAN", "starting_structure": "a calculated one from the Alexandria database"}, "ground_state": {"method": "r²SCAN", "program": "dft", "energy_above_hull_meV_per_atom": 49, "magnetic_order": "none"}, "notes_on_the_results": {"notes": ["Where the asymmetry is near 1, Vzz's sign and axis say little."]}, "run_times": {"this_property": ["r²SCAN single point with electric field gradients (10 atoms, 240 k-points): 42 s on 4 vCPUs (Intel Xeon)."]}}